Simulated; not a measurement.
{"formula": "Hf2Zr4Ga3C3", "space_group": "C2/c", "property": "Bader charges", "method": {"name": "r²SCAN, with Bader's analysis of the density", "program": "our DFT code", "known_error": "In our tests on over 100 crystals, our DFT code's and VASP's mean charges of an element differed by 0.01 e in the median, and by about 0.3 e at most, in perchlorates, where our DFT code's match a calculation with all the electrons."}, "notes": ["A Bader charge is not an oxidation state: in a salt it's usually smaller, and in an alloy it also counts how the atoms share the space.", "Our own script averages the atoms' charges, and gives any maximum of the density on a bond between two like atoms of a non-metal or metalloid to those atoms.", "Electrons between the atoms, as in an electride, count as an atom's unless the density has a maximum there.", "The values leave out spin–orbit coupling."], "values": {"mean_charges_e": {"Hf": 1.66, "Zr": 1.66, "Ga": -1.1, "C": -2.22}, "mean_basin_volumes_Å3": {"Hf": 13.8, "Zr": 14.0, "Ga": 24.7, "C": 14.4}}, "structure": {"cell": {"a": 9.938, "b": 5.743, "c": 14.455, "beta": 103.24}, "sites": [["Hf", "8f", 0.0553, 0.084, 0.9137], ["Zr", "8f", 0.1136, 0.4179, 0.0909], ["Zr", "8f", 0.2191, 0.416, 0.4091], ["Ga", "4e", 0, 0.6032, 0.25], ["Ga", "8f", 0.1569, 0.0739, 0.2499], ["C", "4c", 0.25, 0.25, 0], ["C", "8f", 0.0827, 0.248, 0.5]], "relaxed_in": "r²SCAN", "starting_structure": "a calculated one from the Open Quantum Materials Database"}, "ground_state": {"method": "r²SCAN", "program": "our DFT code", "energy_above_hull_meV_per_atom": 55, "magnetic_order": "none"}, "run_times": {"this_property": ["Our DFT code, r²SCAN single point with Bader charges (24 atoms, 243 k-points): 74 s on 16 vCPUs (Intel Xeon)."]}}